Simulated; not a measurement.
{"formula": "SrO2", "space_group": "Pnma", "property": "refractive index and optical absorption", "method": {"name": "r²SCAN by independent particles, moved to HSE06's gap, without excitons, local fields, phonons or spin–orbit coupling", "program": "dft", "known_error": "In our tests on 54 crystals with direct gaps over 1.2 eV, it missed the refractive index measured below the gap by 3% on average, while Abbe numbers were about a quarter too high, and absorption near the edge was often only half the measured."}, "notes": ["Local fields, which are strong in a molecule or a molecular ion, would lower the index most along its bonds, and can halve the birefringence.", "Coordinates of k are in the reciprocal axes of the conventional cell.", "The remaining notes are on the crystal's structure and ground state.", "The crystal's structure is within 0.1 Å of space group Immm.", "The gap in r²SCAN is typically 20 to 30% too narrow, by our tests."], "caution": "The crystal's structure or ground state is in some doubt; see the notes after the results.", "structure": {"cell": {"a": 8.463, "b": 4.895, "c": 4.402}, "sites": [["Sr", "4c", 0.125, 0.25, 0.2432], ["O", "4c", 0.3708, 0.25, 0.5745], ["O", "4c", 0.3794, 0.25, 0.9141]], "relaxed_in": "r²SCAN", "starting_structure": "a calculated one from the Materials Project"}, "values": {"refractive_index_at_long_wavelengths": 1.69, "electronic_permittivity": 2.86, "refractive_index_at_589_nm": 1.71, "refractive_index_at_589_nm_by_polarisation": {"along a": 1.64, "along b": 1.66, "along c": 1.82}, "birefringence_at_long_wavelengths": 0.175, "birefringence_at_589_nm": 0.18, "abbe_number": 54, "onset_of_direct_absorption_at_1_per_μm_eV": 4.4, "onset_above_band_gap_eV": 0.15, "onset_of_direct_absorption_at_10_per_μm_eV": 7.26, "direct_absorption_at_589_nm_per_μm": 0, "efficiency_of_an_ideal_solar_cell_0.5_μm_thick_by_direct_absorption_percent": 0.0}, "ground_state": {"method": "r²SCAN", "program": "dft", "energy_above_hull_meV_per_atom": 23, "magnetic_order": "none"}, "notes_on_the_results": {"notes": ["Every transition is moved up by 1.54 eV, which makes the least direct gap 4.38 eV, as in HSE06. The band gap in HSE06 is 4.25 eV, and without phonons nothing is absorbed between the two.", "The transition across r²SCAN's least direct gap, at a point near k = (0.04, 0.02, 0.47), is weak: its Kane energy 2|p|²/m is 0.22 eV, as a mean over polarisations (0.67 along a, 0.00 along b and 0.00 along c). That is summed over the 2 transitions within about 0.03 eV of the lowest. No transition at that point up to 3.0 eV higher has a mean Kane energy of 1 eV.", "Some polarisation reaches 1 per μm at 4.38 eV, and at 5.28 eV all of them do, a spread of 0.91 eV. By axis, it is first reached at 4.38 eV along a, 5.28 eV along b and 4.87 eV along c.", "Up to 11 eV, the mean ε₂, smoothed, has peaks of 0.43 at 6.4 eV, 0.50 at 7.3 eV, 5.6 at 9.7 eV and 4.8 at 10.6 eV.", "The onsets share the error of HSE06's gap. In our tests on crystals other than halides to which it gave 4 to 6 eV, HSE06 missed 14 measured band gaps by 0.4 eV on average, nearly always too narrow, and 28 edges of absorption by as much, either way.", "The remaining notes are on the crystal's structure and ground state.", "The crystal's relaxation moved far from the starting structure.", "The crystal lies 23 meV per atom above another structure of this formula, one from OQMD in space group C2/c.", "Another structure of this formula, a measured one (COD 1010114) in space group I4/mmm, lies 13 meV per atom below the crystal."]}, "run_times": {"this_property": ["HSE06 single point with band energies (12 atoms, 75 k-points, bands at 3 k-points): 42 s on 16 vCPUs (Intel Xeon).", "r²SCAN single point with independent-particle optics, 2 runs (12 atoms, 100 k-points): 27 s (1 k-point for the optics, 40 empty bands) and 6.3 min (59 empty bands) on 4 vCPUs (Intel Xeon).", "Together these used 38 vCPU-minutes."]}}